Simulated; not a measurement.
{"series": "On ZnF₂(110) with one added ZnF₂ unit, one Zn atom takes one Cl after another", "what_changes": "their number", "about": "These values are gathered from the members' own records, and the series may have further members that aren't given here. A pair of members is compared in the methods that have both. The methods disagree on it if two put it in opposite orders, each by more than any stated margin, and it's otherwise too close to tell if one is within that margin. Signs are counted likewise. A percentage is null where the mean size is within the margin. Agreement between methods doesn't show that they're right.", "quantities": [{"quantity": "the energy to take up the last ligand from its acid, in eV", "methods_and_checks": ["A model of a step in thermal atomic layer etching. Materials and reagents are varied systematically, so this pair needn't be a known or workable etch. Each value is the energy of its equation's right side less the left, so a large positive one is a very unfavourable step. What isn't in square brackets is a gas. Each gas is the one written molecule, though some would condense or form dimers, as those of Al and Ga do strongly. Plane-wave PAW DFT, with no zero-point terms. Learned potentials proposed the structures, r²SCAN+rVV10 converged them, and any other method is a single point on those. RPBE has no dispersion term, so can put a state that dispersion binds, as it does a large adsorbed molecule, far too high. This sort missed our check against the temperatures at which chlorosilanes and TiCl₄ begin to etch fluoride powders, which tests only an order. Over 17 cases, the energy of an atom's whole removal from one flat face in r²SCAN+rVV10 put 28 of 38 like pairs (74%) in the measured order, where the mark was 75% and chance gives 50%. Those cases rest on seven slabs, and no other ligand or sort of surface was tested. With two or more ligands on the atom, one search alone can miss a far lower form. "], "members": [{"member": "1", "note": "[surface] + HCl → [Zn with 1 Cl] + HF.", "r²SCAN+rVV10": -0.41, "HSE06-D3(BJ)": -0.53, "rev-vdW-DF2": -0.43, "ωB97M-V": -0.42}, {"member": "2", "note": "[Zn with 1 Cl] + HCl → [Zn with 2 Cl] + HF.", "r²SCAN+rVV10": -0.32, "HSE06-D3(BJ)": -0.45, "rev-vdW-DF2": -0.34, "RPBE": -0.22, "ωB97M-V": -0.34}]}, {"quantity": "the energy for the atom to leave with its ligands, in eV", "methods_and_checks": ["A model of a step in thermal atomic layer etching. Materials and reagents are varied systematically, so this pair needn't be a known or workable etch. Each value is the energy of its equation's right side less the left, so a large positive one is a very unfavourable step. What isn't in square brackets is a gas. Each gas is the one written molecule, though some would condense or form dimers, as those of Al and Ga do strongly. Plane-wave PAW DFT, with no zero-point terms. Learned potentials proposed the structures, r²SCAN+rVV10 converged them, and any other method is a single point on those. RPBE has no dispersion term, so can put a state that dispersion binds, as it does a large adsorbed molecule, far too high. This sort missed our check against the temperatures at which chlorosilanes and TiCl₄ begin to etch fluoride powders, which tests only an order. Over 17 cases, the energy of an atom's whole removal from one flat face in r²SCAN+rVV10 put 28 of 38 like pairs (74%) in the measured order, where the mark was 75% and chance gives 50%. Those cases rest on seven slabs, and no other ligand or sort of surface was tested. With two or more ligands on the atom, one search alone can miss a far lower form. "], "members": [{"member": "1", "note": "[Zn with 1 Cl] → [vacancy] + ZnFCl.", "r²SCAN+rVV10": 2.3, "HSE06-D3(BJ)": 1.95, "rev-vdW-DF2": 1.6, "RPBE": 0.43, "ωB97M-V": 2.14}, {"member": "2", "note": "[Zn with 2 Cl] → [vacancy] + ZnCl₂.", "r²SCAN+rVV10": 1.98, "HSE06-D3(BJ)": 1.68, "rev-vdW-DF2": 1.35, "RPBE": 0.06, "ωB97M-V": 1.82}], "agreement": {"margin": 0.03, "all methods but RPBE": {"on_each_member's_sign": {"agree": 2, "disagree": 0}, "on_each_pair's_order": {"agree": 1, "disagree": 0}}, "all methods": {"on_each_member's_sign": {"agree": 2, "disagree": 0}, "on_each_pair's_order": {"agree": 1, "disagree": 0}}, "HSE06-D3(BJ) against r²SCAN+rVV10": {"on_each_member's_sign": {"agree": 2, "disagree": 0}, "on_each_pair's_order": {"agree": 1, "disagree": 0}, "mean_difference": -0.325, "mean_absolute_difference_as_percent_of_the_mean_size": 15.2, "mean_absolute_difference_in_changes_between_members_as_percent_of_their_mean_size": 15.6}, "rev-vdW-DF2 against r²SCAN+rVV10": {"on_each_member's_sign": {"agree": 2, "disagree": 0}, "on_each_pair's_order": {"agree": 1, "disagree": 0}, "mean_difference": -0.665, "mean_absolute_difference_as_percent_of_the_mean_size": 31.1, "mean_absolute_difference_in_changes_between_members_as_percent_of_their_mean_size": 21.9}, "ωB97M-V against r²SCAN+rVV10": {"on_each_member's_sign": {"agree": 2, "disagree": 0}, "on_each_pair's_order": {"agree": 1, "disagree": 0}, "mean_difference": -0.16, "mean_absolute_difference_as_percent_of_the_mean_size": 7.5, "mean_absolute_difference_in_changes_between_members_as_percent_of_their_mean_size": 0.0}, "RPBE against r²SCAN+rVV10": {"on_each_member's_sign": {"agree": 2, "disagree": 0}, "on_each_pair's_order": {"agree": 1, "disagree": 0}, "mean_difference": -1.9, "mean_absolute_difference_as_percent_of_the_mean_size": 88.6, "mean_absolute_difference_in_changes_between_members_as_percent_of_their_mean_size": 15.6}}}, {"quantity": "the energy of the whole removal from this site, in eV", "methods_and_checks": ["A model of a step in thermal atomic layer etching. Materials and reagents are varied systematically, so this pair needn't be a known or workable etch. Each value is the energy of its equation's right side less the left, so a large positive one is a very unfavourable step. What isn't in square brackets is a gas. Each gas is the one written molecule, though some would condense or form dimers, as those of Al and Ga do strongly. Plane-wave PAW DFT, with no zero-point terms. Learned potentials proposed the structures, r²SCAN+rVV10 converged them, and any other method is a single point on those. RPBE has no dispersion term, so can put a state that dispersion binds, as it does a large adsorbed molecule, far too high. This sort missed our check against the temperatures at which chlorosilanes and TiCl₄ begin to etch fluoride powders, which tests only an order. Over 17 cases, the energy of an atom's whole removal from one flat face in r²SCAN+rVV10 put 28 of 38 like pairs (74%) in the measured order, where the mark was 75% and chance gives 50%. Those cases rest on seven slabs, and no other ligand or sort of surface was tested. With two or more ligands on the atom, one search alone can miss a far lower form. "], "members": [{"member": "1", "note": "[surface] + HCl → [vacancy] + ZnFCl + HF.", "r²SCAN+rVV10": 1.89, "HSE06-D3(BJ)": 1.42, "rev-vdW-DF2": 1.17, "RPBE": 0.1, "ωB97M-V": 1.72}, {"member": "2", "note": "[surface] + 2 HCl → [vacancy] + ZnCl₂ + 2 HF.", "r²SCAN+rVV10": 1.25, "HSE06-D3(BJ)": 0.7, "rev-vdW-DF2": 0.57, "RPBE": -0.5, "ωB97M-V": 1.05}], "agreement": {"margin": 0.03, "all methods but RPBE": {"on_each_member's_sign": {"agree": 2, "disagree": 0}, "on_each_pair's_order": {"agree": 1, "disagree": 0}}, "all methods": {"on_each_member's_sign": {"agree": 1, "disagree": 1}, "on_each_pair's_order": {"agree": 1, "disagree": 0}}, "HSE06-D3(BJ) against r²SCAN+rVV10": {"on_each_member's_sign": {"agree": 2, "disagree": 0}, "on_each_pair's_order": {"agree": 1, "disagree": 0}, "mean_difference": -0.51, "mean_absolute_difference_as_percent_of_the_mean_size": 32.5, "mean_absolute_difference_in_changes_between_members_as_percent_of_their_mean_size": 12.5}, "rev-vdW-DF2 against r²SCAN+rVV10": {"on_each_member's_sign": {"agree": 2, "disagree": 0}, "on_each_pair's_order": {"agree": 1, "disagree": 0}, "mean_difference": -0.7, "mean_absolute_difference_as_percent_of_the_mean_size": 44.6, "mean_absolute_difference_in_changes_between_members_as_percent_of_their_mean_size": 6.2}, "ωB97M-V against r²SCAN+rVV10": {"on_each_member's_sign": {"agree": 2, "disagree": 0}, "on_each_pair's_order": {"agree": 1, "disagree": 0}, "mean_difference": -0.185, "mean_absolute_difference_as_percent_of_the_mean_size": 11.8, "mean_absolute_difference_in_changes_between_members_as_percent_of_their_mean_size": 4.7}, "RPBE against r²SCAN+rVV10": {"on_each_member's_sign": {"agree": 1, "disagree": 1}, "on_each_pair's_order": {"agree": 1, "disagree": 0}, "mean_difference": -1.77, "mean_absolute_difference_as_percent_of_the_mean_size": 112.7, "mean_absolute_difference_in_changes_between_members_as_percent_of_their_mean_size": 6.2}}}, {"quantity": "the energy of the whole removal from the bulk crystal, in eV", "methods_and_checks": ["A model of a step in thermal atomic layer etching. Materials and reagents are varied systematically, so this pair needn't be a known or workable etch. Each value is the energy of its equation's right side less the left, so a large positive one is a very unfavourable step. What isn't in square brackets is a gas. Each gas is the one written molecule, though some would condense or form dimers, as those of Al and Ga do strongly. Plane-wave PAW DFT, with no zero-point terms. Learned potentials proposed the structures, r²SCAN+rVV10 converged them, and any other method is a single point on those. RPBE has no dispersion term, so can put a state that dispersion binds, as it does a large adsorbed molecule, far too high. This sort missed our check against the temperatures at which chlorosilanes and TiCl₄ begin to etch fluoride powders, which tests only an order. Over 17 cases, the energy of an atom's whole removal from one flat face in r²SCAN+rVV10 put 28 of 38 like pairs (74%) in the measured order, where the mark was 75% and chance gives 50%. Those cases rest on seven slabs, and no other ligand or sort of surface was tested. With two or more ligands on the atom, one search alone can miss a far lower form. "], "members": [{"member": "1", "note": "[Zn's share of the crystal] + HCl → ZnFCl + HF.", "r²SCAN+rVV10": 2.18, "HSE06-D3(BJ)": 1.85, "rev-vdW-DF2": 1.55, "RPBE": 0.65, "ωB97M-V": 2.04}, {"member": "2", "note": "[Zn's share of the crystal] + 2 HCl → ZnCl₂ + 2 HF.", "r²SCAN+rVV10": 1.54, "HSE06-D3(BJ)": 1.13, "rev-vdW-DF2": 0.96, "RPBE": 0.05, "ωB97M-V": 1.37}], "agreement": {"margin": 0.03, "all methods but RPBE": {"on_each_member's_sign": {"agree": 2, "disagree": 0}, "on_each_pair's_order": {"agree": 1, "disagree": 0}}, "all methods": {"on_each_member's_sign": {"agree": 2, "disagree": 0}, "on_each_pair's_order": {"agree": 1, "disagree": 0}}, "HSE06-D3(BJ) against r²SCAN+rVV10": {"on_each_member's_sign": {"agree": 2, "disagree": 0}, "on_each_pair's_order": {"agree": 1, "disagree": 0}, "mean_difference": -0.37, "mean_absolute_difference_as_percent_of_the_mean_size": 19.9, "mean_absolute_difference_in_changes_between_members_as_percent_of_their_mean_size": 12.5}, "rev-vdW-DF2 against r²SCAN+rVV10": {"on_each_member's_sign": {"agree": 2, "disagree": 0}, "on_each_pair's_order": {"agree": 1, "disagree": 0}, "mean_difference": -0.605, "mean_absolute_difference_as_percent_of_the_mean_size": 32.5, "mean_absolute_difference_in_changes_between_members_as_percent_of_their_mean_size": 7.8}, "ωB97M-V against r²SCAN+rVV10": {"on_each_member's_sign": {"agree": 2, "disagree": 0}, "on_each_pair's_order": {"agree": 1, "disagree": 0}, "mean_difference": -0.155, "mean_absolute_difference_as_percent_of_the_mean_size": 8.3, "mean_absolute_difference_in_changes_between_members_as_percent_of_their_mean_size": 4.7}, "RPBE against r²SCAN+rVV10": {"on_each_member's_sign": {"agree": 2, "disagree": 0}, "on_each_pair's_order": {"agree": 1, "disagree": 0}, "mean_difference": -1.51, "mean_absolute_difference_as_percent_of_the_mean_size": 81.2, "mean_absolute_difference_in_changes_between_members_as_percent_of_their_mean_size": 6.3}}}, {"quantity": "the energy to take up the last ligand from another reagent, in eV", "methods_and_checks": ["A model of a step in thermal atomic layer etching. Materials and reagents are varied systematically, so this pair needn't be a known or workable etch. Each value is the energy of its equation's right side less the left, so a large positive one is a very unfavourable step. What isn't in square brackets is a gas. Each gas is the one written molecule, though some would condense or form dimers, as those of Al and Ga do strongly. Plane-wave PAW DFT, with no zero-point terms. Learned potentials proposed the structures, r²SCAN+rVV10 converged them, and any other method is a single point on those. RPBE has no dispersion term, so can put a state that dispersion binds, as it does a large adsorbed molecule, far too high. This sort missed our check against the temperatures at which chlorosilanes and TiCl₄ begin to etch fluoride powders, which tests only an order. Over 17 cases, the energy of an atom's whole removal from one flat face in r²SCAN+rVV10 put 28 of 38 like pairs (74%) in the measured order, where the mark was 75% and chance gives 50%. Those cases rest on seven slabs, and no other ligand or sort of surface was tested. With two or more ligands on the atom, one search alone can miss a far lower form. "], "members": [{"member": "1", "note": "[surface] + SiCl₄ → [Zn with 1 Cl] + SiFCl₃.", "r²SCAN+rVV10": -0.95, "HSE06-D3(BJ)": -0.96, "rev-vdW-DF2": -0.91, "ωB97M-V": -0.95}, {"member": "2", "note": "[Zn with 1 Cl] + SiCl₄ → [Zn with 2 Cl] + SiFCl₃.", "r²SCAN+rVV10": -0.86, "HSE06-D3(BJ)": -0.88, "rev-vdW-DF2": -0.82, "RPBE": -0.68, "ωB97M-V": -0.86}]}, {"quantity": "the energy of the whole removal from this site by that reagent, in eV", "methods_and_checks": ["A model of a step in thermal atomic layer etching. Materials and reagents are varied systematically, so this pair needn't be a known or workable etch. Each value is the energy of its equation's right side less the left, so a large positive one is a very unfavourable step. What isn't in square brackets is a gas. Each gas is the one written molecule, though some would condense or form dimers, as those of Al and Ga do strongly. Plane-wave PAW DFT, with no zero-point terms. Learned potentials proposed the structures, r²SCAN+rVV10 converged them, and any other method is a single point on those. RPBE has no dispersion term, so can put a state that dispersion binds, as it does a large adsorbed molecule, far too high. This sort missed our check against the temperatures at which chlorosilanes and TiCl₄ begin to etch fluoride powders, which tests only an order. Over 17 cases, the energy of an atom's whole removal from one flat face in r²SCAN+rVV10 put 28 of 38 like pairs (74%) in the measured order, where the mark was 75% and chance gives 50%. Those cases rest on seven slabs, and no other ligand or sort of surface was tested. With two or more ligands on the atom, one search alone can miss a far lower form. "], "members": [{"member": "1", "note": "[surface] + SiCl₄ → [vacancy] + ZnFCl + SiFCl₃.", "r²SCAN+rVV10": 1.35, "HSE06-D3(BJ)": 0.99, "rev-vdW-DF2": 0.69, "RPBE": -0.36, "ωB97M-V": 1.19}, {"member": "2", "note": "[surface] + 2 SiCl₄ → [vacancy] + ZnCl₂ + 2 SiFCl₃.", "r²SCAN+rVV10": 0.16, "HSE06-D3(BJ)": -0.16, "rev-vdW-DF2": -0.38, "RPBE": -1.42, "ωB97M-V": 0.01}], "agreement": {"margin": 0.03, "all methods but RPBE": {"on_each_member's_sign": {"agree": 1, "disagree": 1}, "on_each_pair's_order": {"agree": 1, "disagree": 0}}, "all methods": {"on_each_member's_sign": {"agree": 0, "disagree": 2}, "on_each_pair's_order": {"agree": 1, "disagree": 0}}, "HSE06-D3(BJ) against r²SCAN+rVV10": {"on_each_member's_sign": {"agree": 1, "disagree": 1}, "on_each_pair's_order": {"agree": 1, "disagree": 0}, "mean_difference": -0.34, "mean_absolute_difference_as_percent_of_the_mean_size": 45.0, "mean_absolute_difference_in_changes_between_members_as_percent_of_their_mean_size": 3.4}, "rev-vdW-DF2 against r²SCAN+rVV10": {"on_each_member's_sign": {"agree": 1, "disagree": 1}, "on_each_pair's_order": {"agree": 1, "disagree": 0}, "mean_difference": -0.6, "mean_absolute_difference_as_percent_of_the_mean_size": 79.5, "mean_absolute_difference_in_changes_between_members_as_percent_of_their_mean_size": 10.1}, "ωB97M-V against r²SCAN+rVV10": {"on_each_member's_sign": {"agree": 1, "disagree": 0, "too_close_to_tell": 1}, "on_each_pair's_order": {"agree": 1, "disagree": 0}, "mean_difference": -0.155, "mean_absolute_difference_as_percent_of_the_mean_size": 20.5, "mean_absolute_difference_in_changes_between_members_as_percent_of_their_mean_size": 0.8}, "RPBE against r²SCAN+rVV10": {"on_each_member's_sign": {"agree": 0, "disagree": 2}, "on_each_pair's_order": {"agree": 1, "disagree": 0}, "mean_difference": -1.65, "mean_absolute_difference_as_percent_of_the_mean_size": 217.9, "mean_absolute_difference_in_changes_between_members_as_percent_of_their_mean_size": 10.9}}}]}